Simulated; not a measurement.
{"formula": "Zn2VN3", "space_group": "Cmc2_1", "property": "Pockels effect", "method": {"name": "r²SCAN perturbation theory for χ⁽²⁾, the Raman tensors, the Born charges and the vibrations at Γ, in a clamped cell at 0 K and at low optical frequency", "program": "The DFT code, with our own scripts for combining those by Veithen, Gonze and Ghosez's formula", "known_error": "In our tests on three crystals whose gaps in r²SCAN are under 1.5 eV, CdSe's r was 0.9 times the measured one, GaAs's 1.4 times, and CuCl's had the wrong sign."}, "notes": ["r is in Voigt's notation, with x, y and z along a, b and c. Symmetry gives the entries that aren't listed, and all change sign in the inverted crystal.", "Each largest value is over all polarisations of the light and directions of the field. The field's sense, which isn't given, is the one that makes r positive, and its parts' signs follow that.", "A field E changes the refractive index n by −n³rE/2.", "The remaining notes are on the crystal's structure and ground state.", "The gap in r²SCAN is typically 20 to 30% too narrow, by our tests."], "values": {"largest_r_pm_per_V": 6.97, "largest_n3r_pm_per_V": 158, "largest_n3r_over_the_permittivity_along_the_field_pm_per_V": 9.14, "of_the_largest_r": {"light_polarised": "along c", "field": "along c", "electrons_part_pm_per_V": 3.92, "ions_part_pm_per_V": 3.05, "clamped_permittivity_along_the_field": 17.3, "vibrations_that_give_most": [{"frequency_cm-1": 610, "part_pm_per_V": 1.7, "kinetic_energy": "82% on N and 17% on V"}, {"frequency_cm-1": 835, "part_pm_per_V": 0.47, "kinetic_energy": "89% on N and 11% on V"}, {"frequency_cm-1": 204, "part_pm_per_V": 0.44, "kinetic_energy": "46% on V, 40% on Zn and 14% on N"}]}, "r_pm_per_V": {"r33": -6.97, "r42": 2.46, "r23": 2.32, "r51": 1.86, "r13": 0.83}, "electrons_parts_pm_per_V": {"r33": -3.92, "r42": 1.39, "r23": 1.44, "r51": 1.56, "r13": 1.47}, "ions_parts_pm_per_V": {"r33": -3.05, "r42": 1.07, "r23": 0.88, "r51": 0.3, "r13": -0.64}, "refractive_indices_for_light_polarised": {"along a": 2.914, "along b": 2.779, "along c": 2.83}}, "structure": {"cell": {"a": 9.475, "b": 5.555, "c": 5.225}, "sites": [["Zn", "8b", 0.1665, 0.1642, 0], ["V", "4a", 0, 0.337, 0.4885], ["N", "4a", 0, 0.3548, 0.8453], ["N", "8b", 0.1524, 0.1803, 0.3869]], "relaxed_in": "r²SCAN", "starting_structure": "a calculated one from the Materials Project"}, "ground_state": {"method": "r²SCAN", "program": "dft", "energy_above_hull_meV_per_atom": 0, "magnetic_order": "none"}, "notes_on_the_results": {"notes": ["The electrons' response keeps r²SCAN's own gap, which is about 1.6 eV on its k-mesh, though a mesh can miss the band edges. The cell is clamped, as above its acoustic resonances, so the part that a piezoelectric strain adds is left out.", "The product n³r is largest for about the same light and field as r.", "The ratio of n³r to the clamped permittivity along the field is largest for about the same light and field as r."]}, "run_times": {"this_property": ["r²SCAN DFPT Raman tensors and χ⁽²⁾ with their ground state (12 atoms, 5×5×5 k-mesh, further k-points of its own for the field's response): 66 s on 16 vCPUs (AMD EPYC).", "r²SCAN DFPT Γ-point phonons, permittivity and Born charges with their ground state (12 atoms, 5×5×5 k-mesh, further k-points of its own for the field's response): 2.1 min on 4 vCPUs (Intel Xeon 6975P-C).", "Together these used 26 vCPU-minutes."]}}